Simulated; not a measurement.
{"formula": "Zn2Ga2Al3", "space_group": "C2/m", "property": "electric field gradients and quadrupole couplings", "method": {"name": "r²SCAN", "program": "dft", "known_error": "In our tests on 74 crystals, 83 quadrupole couplings of various elements lay typically 10% from the measured ones, and within 25% four times in five, though small ones can be far off."}, "notes": ["The gradients are for atoms at rest. Vzz is the tensor's principal value of largest size. A coupling is the size of eQVzz/h, for the isotope's tabulated quadrupole moment Q (Stone, IAEA, INDC(NDS)-0833, 2021). A site's number counts its element's sites in the structure's order."], "caution": "Some of these results are doubtful; see the notes after them.", "values": {"sites": {"Zn": {"Vzz_1e21_V_per_m2": -0.74, "asymmetry": 0.64, "isotope": "67Zn", "quadrupole_coupling_size_MHz": 2.2, "highest_NQR_line_MHz": 0.617}, "Ga": {"Vzz_1e21_V_per_m2": -3.01, "asymmetry": 0.03, "isotope": "69Ga", "quadrupole_coupling_size_MHz": 12.4, "highest_NQR_line_MHz": 6.22}, "Al1": {"Vzz_1e21_V_per_m2": 0.56, "asymmetry": 0.73, "Vzz_axis": "towards a neighbouring Ga", "isotope": "27Al", "quadrupole_coupling_size_MHz": 1.99, "highest_NQR_line_MHz": 0.549}, "Al2": {"Vzz_1e21_V_per_m2": -0.38, "asymmetry": 0.58, "Vzz_axis": "along b (towards a neighbouring Al)", "isotope": "27Al", "quadrupole_coupling_size_MHz": 1.35, "highest_NQR_line_MHz": 0.384}}}, "structure": {"cell": {"a": 12.332, "b": 2.842, "c": 6.809, "beta": 111.07}, "sites": [["Zn", "4i", 0.4237, 0, 0.2736], ["Ga", "4i", 0.1353, 0, 0.4275], ["Al", "2a", 0, 0, 0], ["Al", "4i", 0.284, 0, 0.8515]], "relaxed_in": "r²SCAN", "starting_structure": "a calculated one from the Alexandria database"}, "ground_state": {"method": "r²SCAN", "program": "dft", "energy_above_hull_meV_per_atom": 69, "magnetic_order": "none"}, "notes_on_the_results": {"notes": ["At Al1, a coarser mesh of k-points changes the gradient by 6%.", "By Löwdin's projections, Al1's p orbital along the axis of Vzz holds 0.72 electrons, and the two across it 0.79 each on average; Al2's p orbital along the axis of Vzz holds 0.71 electrons, and the two across it 0.76 each on average. These counts move charge from anions to cations, so they compare only between sites with like neighbours, and to about 0.03 electron. In our tests an imbalance of under 0.2 electron followed the gradient poorly.", "At Zn and Ga, a coarser mesh of k-points may change the gradient by up to a quarter, or by 0.04 × 10²¹ V/m² where it is small."]}, "run_times": {"this_property": ["r²SCAN single point with electric field gradients, 2 runs (7 atoms): 11 s (1,920 k-points) and 26 s (3,600 k-points) on 16 vCPUs.", "r²SCAN single point (7 atoms, 864 k-points): 9 s on 16 vCPUs (AMD EPYC).", "Together these used 12 vCPU-minutes."]}}